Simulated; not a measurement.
{"formula": "Pd6GaSb2", "space_group": "P-62m", "property": "relaxed structure and formation energy", "method": {"name": "r²SCAN", "program": "dft", "known_error": "On compounds other than oxides and halides in our tests, it missed measured formation enthalpies by 0.06 eV per atom and volumes by 1.6% on average. Its competing phases and elements may have used any of our builds. Put on one zero, their energies agreed within 0.13 meV per atom in nine of ten, but about one magnetic run in fifty ended in another state."}, "notes": ["A learned potential took the relaxation's first steps, and DFT finished it. No distortion of lower symmetry was looked for, except any that an order of spins or orbitals brings, so the crystal may be unstable against one.", "The values with spin–orbit coupling rest on a further run, with no atom moved. All the others leave it out.", "The hull is built from a list of measured and predicted phases of these elements, in the same method. Most of those were relaxed by a learned potential and then loosely by DFT, which in a few left the potential's cell as it was.", "In our tests the cohesive energies of 22 transition metals missed by 0.4 eV per atom on average, and a compound carries its elements' errors in proportion.", "The states at the Fermi level are averaged over about 0.1 eV.", "A label such as Pd1 counts that element's sites, in the structure's order.", "The formation energy is relative to fcc Pd (ferromagnetic in r²SCAN, unlike the real metal; the moments lower that metal by about 10 meV per Pd atom), α-Ga and rhombohedral Sb.", "Our list of phases has no other structure of this formula, so none was compared."], "structure": {"cell": {"a": 7.063, "c": 3.436}, "sites": [["Pd", "3f", 0.3809, 0, 0], ["Pd", "3g", 0.7376, 0, 0.5], ["Ga", "1a", 0, 0, 0], ["Sb", "2d", "1/3", "2/3", 0.5]], "relaxed_in": "r²SCAN", "before_relaxation": {"source": "a calculated one from the Alexandria database", "space_group": "P-62m", "cell": {"a": 7.159, "c": 3.416}, "sites": [["Pd", "3f", 0.3806, 0, 0], ["Pd", "3g", 0.7347, 0, 0.5], ["Ga", "1a", 0, 0, 0], ["Sb", "2d", "1/3", "2/3", 0.5]]}}, "values": {"formation_energy_eV_per_atom": -0.535, "energy_above_hull_meV_per_atom": 0, "cohesive_energy_eV_per_atom": 4.15, "band_gap_eV": 0.0, "states_at_fermi_level_per_eV_per_atom": 0.17, "unenhanced_sommerfeld_coefficient_mJ_per_K2_per_mol_of_atoms": 0.4, "density_g_per_cm3": 10.65, "volume_Å3_per_atom": 16.5, "magnetic_order": "none", "formation_energy_with_spin_orbit_eV_per_atom": -0.528, "band_gap_with_spin_orbit_eV": 0.0, "states_at_fermi_level_with_spin_orbit_per_eV_per_atom": 0.17, "dimensions_of_bonding": 3, "is_polar": false, "nearest_neighbours_Å": {"Pd–Ga": 2.53, "Pd–Sb": 2.64}, "neighbours": {"Pd1": "1 Ga at 2.69 Å, 4 Sb at 2.80 Å and 6 Pd (4 at 2.94 and 2 at 3.05 Å)", "Pd2": "2 Ga at 2.53 Å, 2 Sb at 2.64 Å and 6 Pd (4 at 2.94 and 2 at 3.05 Å)", "Ga": "9 Pd (6 at 2.53 and 3 at 2.69 Å) [tricapped trigonal prism]", "Sb": "9 Pd (3 at 2.64 and 6 at 2.80 Å)"}, "shortest_distances_of_other_pairs_Å": {"Ga–Ga": 3.44, "Sb–Sb": 3.44}, "lowest_mixture_of_other_formulas": [{"formula": "Pd2Sb", "space_group": "Cmc2_1", "share_of_atoms": 0.667, "formation_energy_eV_per_atom": -0.446, "structure_is_from": "the Materials Project"}, {"formula": "Pd2Ga", "space_group": "Pnma", "share_of_atoms": 0.333, "formation_energy_eV_per_atom": -0.645, "structure_is_from": "the Materials Project"}], "energy_above_that_mixture_meV_per_atom": -22}, "notes_on_the_results": {"notes": ["The relaxed crystal is itself among the listed phases, one from Alexandria.", "No lower state came from starting with parallel spins."]}, "run_times": {"relaxation_and_ground_state": ["The learned potential PET-MAD, first guess at the structure, which DFT may not use (9 atoms): 11 s on 4 vCPUs (AMD EPYC).", "r²SCAN single point, 5 runs (9 atoms): from 10 s (250 k-points, light settings) to 21 s (686 k-points) on 4 vCPUs (AMD EPYC), summing to 78 s.", "r²SCAN relaxation (9 atoms, 270 k-points, 8 steps): 34 s on 4 vCPUs (AMD EPYC).", "r²SCAN single point with band energies (9 atoms, 432 k-points, bands at 158 k-points): 18 s on 16 vCPUs (AMD EPYC).", "r²SCAN single point with density of states (9 atoms, 144 k-points, 1,152-point k-mesh for the density of states): 23 s on 4 vCPUs (AMD EPYC).", "r²SCAN+SOC single point with density of states (9 atoms, 144 k-points, 1,152-point k-mesh for the density of states): 23 s on 16 vCPUs (AMD EPYC).", "Together these used 21 vCPU-minutes."]}}